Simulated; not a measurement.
{"title": "Cl₂ breaking the last Si–O back bond of (*O)SiF₃, on amorphous SiO₂ with 1.4 free OH per nm² (after 2 HF), at site 2", "sort": "cleavage of the last back bond", "process": "chemical etching, by neutral molecules or atoms in a vacuum, with no ions, light or solvent", "equation": "(*O)SiF₃ + Cl₂(g) → *OCl + SiClF₃(g)", "notation": "A star marks an atom that is bound to the rest of the solid, a dot a dangling bond, and (g) one molecule or atom in the gas.", "surface": "amorphous SiO₂ with 1.4 free OH per nm². On the reacting Si atom, F took the place of OH. The surface had already been through (*O)₃SiF + HF(g) → (*O)₂SiF₂ + *OH. Then came (*O)₂SiF₂ + HF(g) → (*O)SiF₃ + *OH. Each earlier step gave the lowest such product that a search found, whatever its barrier. The values are those of this slab's site 2 alone, and a glass's other sites can differ widely, even with the same formula.", "molecules": ["Cl₂, chlorine"], "series": [{"series": "A molecule breaks one of a surface atom's bonds (the proton's relay: none; the surface: amorphous SiO₂ with 1.4 free OH per nm²; the site: 2; the bond: to *O (a back bond); the atom's end groups: F₃; the atom's bonds to the solid: 1; the earlier steps: 2 × HF)", "what_changes": "the etchant", "here": "Cl₂"}, {"series": "A molecule breaks one of a surface atom's bonds (the etchant: Cl₂; the proton's relay: none; the atom's end groups: F₃; the atom's bonds to the solid: 1; the earlier steps: 2 × HF; the kind of bond: one to the solid)", "what_changes": "the surface and its site", "here": "amorphous SiO₂ with 1.4 free OH per nm²; site 2; (*O)SiF₃; bond to *O (a back bond)"}, {"series": "A molecule breaks one of a surface atom's bonds (the etchant: Cl₂; the proton's relay: none; the surface: amorphous SiO₂ with 1.4 free OH per nm²; the site: 2; the atom's end groups at first: F; the kind of bond: one to the solid; the earlier steps' gas: HF)", "what_changes": "the number of earlier steps on that atom", "here": "2, (*O)SiF₃, bond to *O (a back bond)"}], "method": {"slab": "The slab was cut from a glass that the learned potential PET-MAD-S 1.6 quenched from the melt, and that r²SCAN+rVV10 relaxed to zero stress. Its lower part is held, and the cut bonds there are capped with H or OH. That potential chose which silanols to condense, and annealed the top, and r²SCAN+rVV10 then chose among several forms. For this record DFT relaxed all but the 34 held atoms of the slab's 98 (Si₂₉H₉O₅₇F₃), in a periodic cell of 12.05 by 12.04 Å at 91° (1.45 nm²) that is 27.5 Å high. The cell's sides and the held atoms' places were set beforehand, with our DFT code, another plane-wave PAW code.", "dft": "Plane-wave PAW DFT in VASP 6.6.1, with a cutoff of 500 eV, the Γ point alone, Gaussian smearing of 0.01 eV and a dipole correction. Each gas is one molecule in a box, at the same cutoff. The PAW datasets are VASP's Cl_h, F_GW_new, H_GW, O_GW_new and Si, whose projectors are applied in real space on slabs. Structures were converged on r²SCAN+rVV10's own forces, to 0.03 eV/Å unless a doubt says otherwise, by our optimiser, in which a learned potential only chooses the next point. Each energy is then a single point from a fresh start, with its total moment held at a whole number. Where a closed shell on a slab had orbitals that polarise easily, or a narrow gap, a start with opposed moments was tried too, and a triplet if that won, if the gap was narrow or, in r²SCAN+rVV10, if one atom had filled and empty levels close together. A molecule with a small gap was tried at other total moments. Other methods began from r²SCAN+rVV10's moments, and on a slab kept an open shell's total. The lowest state is given, and that search can miss a lower one. The values in HSE06-D3(BJ), rev-vdW-DF2 and RPBE are such single points on r²SCAN+rVV10's structures, and not those methods' own minima or saddles. RPBE has no dispersion term, so can put a state that dispersion binds, as it does a large adsorbed molecule, far too high. Short launches in RPBE start each run, seed its spins, and print the charges of r²SCAN+rVV10's orbitals, which they then hold still. Their energies and forces, of which VASP can warn, aren't used. HSE06's exact exchange is on VASP's coarser grid (PRECFOCK = Fast), which by an estimate puts about 1% of such cases off by 0.02 to 0.05 eV, or over 10% of a small value.", "search": "Paths were searched with the potential PET-MAD (PET-MAD-S 1.6, learned from r²SCAN without spin), with D3(BJ) added. From 1 choice of reacting atoms it relaxed 211 poses with the bonds half made, tried to climb from 28 of them to saddles, and drove the bonds from 16 other starts, and found 5 paths, repeats included. 4 of the lowest paths were then tried in DFT. The record gives one that runs downhill from the gas if there is one, and otherwise the lowest, preferring those without side reactions. Each saddle has a negative curvature in DFT, and was followed down on both sides. A lower path, or another reaction altogether, may exist. Any barrier between the gas and the path's start wasn't searched for in DFT. Beside those counts, a second search from 40 new starts, with another learned potential, offered DFT no further path. Paths that begin after some other reaction were refused. The lowest product was also sought by a second search, from new starts.", "clusters": "A value “on a cluster” is the slab's in HSE06-D3(BJ), plus the named method's less HSE06-D3(BJ)'s on H7Cl2F3O5Si3, which is cut from each structure around the reacting atoms, with H on its 7 cut bonds. A gas is its own cluster. Those runs are PySCF's, all-electron and scalar-relativistic (X2C), with density fitting and no counterpoise correction. The functionals are in x2c-TZVPPall with added diffuse functions, and the VV10 and rVV10 terms are evaluated on densities that were converged without them. Whatever the cluster leaves out, such as most of a molecule's binding by dispersion, stays the hybrid's. As a test of the cut, the change from r²SCAN+rVV10 to HSE06-D3(BJ) in the reaction energy differs by 0.02 eV between cluster and slab, or 1% of that value. In six steps of deposition, ωB97M-V's values on a cluster lay a mean 0.07 eV (6%) from its values on the whole slab in our DFT code, mostly binding more, and 0.19 eV (25%) for one adsorption.", "zero_point_terms": "They are harmonic, from the vibrations of 8 atoms at and around the reacting bonds, with all the others held. DFT's are from central differences of 0.03 Å, which soften the turning of an X–H, so that a free H₂'s or HF's reads up to about 200i cm⁻¹. "}, "known_errors": ["Where 17 saddles from the same search were set against experiments, mostly for small molecules on silicon and metals, r²SCAN+rVV10's energy from the gas was off by 0.38 eV on average (70% of their mean size), and too low in 16. Against seven measured activation energies of eliminations from silanes, halodisilanes and germanes in the gas, r²SCAN+rVV10 with zero-point terms was off by 0.18 eV on average (8%), and missed our mark on the changes between like reactions (0.28 eV off, or about 100% of their mean size). On those molecules ωB97M-V (7%) and CCSD(T) (5%) met our marks. The highest step of one atom's removal didn't predict the measured activation energies of eight whole etches of Si and SiO₂, and missed our mark. Three of those, all by halogens or their atoms, had a stage for which no path to a stable product was found, and the other five were off by 0.8 eV on average (about 80%). These checks, and any counts of repeated searches, are from calculations in our DFT code, another code. The quickest 26 of 28 steps that were searched afresh in both codes had the same sort of outcome, though in one a search found only a part of the path. Their r²SCAN+rVV10 barriers and other energies differed by a mean 0.018 eV (under 2%), and by at most 0.05 eV but for two reaction energies (0.13 and 0.28 eV), whose searches probably found different products. The other 2 weren't compared.", "In a random 44 steps with a whole barrier, a harder search from another seed moved that by a mean 0.04 eV (3%), and lowered no highest saddle by over 0.05 eV, but in two it found only a barrier 0.3 or 0.5 eV (5 or 48%) higher. Of eight with a partial or stray path, it lowered one by 1.05 eV (75% of those barriers' mean). Of 11 with no barrier, it gave a saddle in one. ", "Energies are electronic ones, extrapolated to no smearing, with no zero-point, thermal or entropy terms and no spin–orbit coupling. They hold for this slab and coverage, and the slab's size wasn't varied for this case.", "A surface that earlier steps prepared may not be in its lowest form. "], "doubts": ["In this step both of the molecule's halves form new bonds. A step in which one atom is taken and the rest escapes as a radical wasn't searched, and may be easier.", "This is one patch of 1.5 nm² of one glass, whose sites differ from each other and from other patches'. It has strained small rings, and hollows about 5 Å deep. Its two silanols are a vicinal pair, with no hydrogen bond. One top Si is strongly flattened, and may be unusually reactive.", "Some of these results are doubtful; see the notes after them."], "reacting_bonds": {"mechanism_searched": "The reacting Si atom gains Cl, and the O atom from which it parts gains Cl.", "site_and_mechanism": "directly", "bonds_to_form": ["Si72–Cl99", "O70–Cl100"], "bonds_to_break": ["Cl99–Cl100", "Si72–O70"]}, "outcome": "One saddle was found on the path.", "values": [{"quantity": "barrier", "definition": "The energy of the saddle less that of the adsorbed complex. The path itself starts 0.25 eV above the latter, and no barrier between those two was calculated.", "eV": null, "withheld_because": ["The single point of the saddle, whose energy is the one used, lies 0.60 eV below the run that made its structure, so the two are probably in different electronic states."]}, {"quantity": "saddle's energy from the gas", "definition": "The energy of the saddle less that of the reactants apart. It's negative where the saddle lies below the gas's level.", "eV": null, "withheld_because": ["The single point of the saddle, whose energy is the one used, lies 0.60 eV below the run that made its structure, so the two are probably in different electronic states."]}, {"quantity": "reverse barrier", "definition": "The energy of the saddle less that of the path's end.", "eV": null, "withheld_because": ["The single point of the saddle, whose energy is the one used, lies 0.60 eV below the run that made its structure, so the two are probably in different electronic states."]}, {"quantity": "largest rise", "definition": "Each method's own largest rise from one state to a later one, between the reactants and the products, among the states that it calculated. In r²SCAN+rVV10 it's from the adsorbed complex to the saddle.", "eV": null, "withheld_because": ["The single point of the saddle, whose energy is the one used, lies 0.60 eV below the run that made its structure, so the two are probably in different electronic states."]}, {"quantity": "adsorption energy", "definition": "The energy of the adsorbed complex less that of the reactants apart. It's negative where the gas binds, before it reacts. Only places near the reacting sites were searched.", "eV": {"r²SCAN+rVV10": -0.38, "HSE06-D3(BJ)": -0.33, "rev-vdW-DF2": -0.35, "RPBE": 0.19, "ωB97M-V on a cluster": -0.3}, "agreement": "The slab's 3 methods with dispersion agree on the sign, and span 0.05 eV, or 13% of r²SCAN+rVV10's value. RPBE, without dispersion, has the opposite sign to r²SCAN+rVV10.", "zero_point_term_to_add_eV": {"r²SCAN+rVV10": 0.02}}, {"quantity": "reaction energy", "definition": "The energy of the products apart less that of the reactants apart. It's negative where the step releases energy. The surface after was relaxed from this path's end, and may not be in its lowest form.", "eV": {"r²SCAN+rVV10": 1.43, "HSE06-D3(BJ)": 1.49, "rev-vdW-DF2": 1.33, "RPBE": 1.22, "ωB97M-V on a cluster": 1.49}, "agreement": "The slab's 3 methods with dispersion agree on the sign, and span 0.16 eV, or 11% of r²SCAN+rVV10's value. RPBE, without dispersion, has the same sign as r²SCAN+rVV10.", "zero_point_term_to_add_eV": {"r²SCAN+rVV10": -0.02}}, {"quantity": "reaction energy to the lowest product found", "definition": "The same equation's energy, to the lowest product of a separate search over sites and conformers, which a learned potential proposed and DFT relaxed. No path to that product was calculated. This case's series take this value. Its route or site: directly. In it O70 is bonded to Si79 and Cl100; Cl100 is bonded to O70.", "eV": {"r²SCAN+rVV10": 1.38, "HSE06-D3(BJ)": 1.46, "rev-vdW-DF2": 1.28, "RPBE": 1.21}, "agreement": "The slab's 3 methods with dispersion agree on the sign, and span 0.18 eV, or 13% of r²SCAN+rVV10's value. RPBE, without dispersion, has the same sign as r²SCAN+rVV10."}, {"quantity": "reaction energy before anything leaves", "definition": "The energy of the path's end less that of the reactants apart.", "eV": {"r²SCAN+rVV10": 1.13, "HSE06-D3(BJ)": 1.2, "rev-vdW-DF2": 1.12, "RPBE": 1.59, "ωB97M-V on a cluster": 1.18}, "agreement": "The slab's 3 methods with dispersion agree on the sign, and span 0.08 eV, or 7% of r²SCAN+rVV10's value. RPBE, without dispersion, has the same sign as r²SCAN+rVV10.", "zero_point_term_to_add_eV": {"r²SCAN+rVV10": 0.0}}, {"quantity": "desorption energy of what leaves", "definition": "The energy of the products apart less that of the path's end. It includes the surface's relaxation afterwards, and no barrier to it was searched for.", "eV": {"r²SCAN+rVV10": 0.3, "HSE06-D3(BJ)": 0.29, "rev-vdW-DF2": 0.22, "RPBE": -0.38, "ωB97M-V on a cluster": 0.3}, "agreement": "The slab's 3 methods with dispersion agree on the sign, and span 0.08 eV, or 27% of r²SCAN+rVV10's value. RPBE, without dispersion, has the opposite sign to r²SCAN+rVV10.", "zero_point_term_to_add_eV": {"r²SCAN+rVV10": -0.02}}], "notes": ["No rate is given, since the barrier or the vibrations that were calculated don't support one.", "ωB97M-V on a cluster gave no energy for the saddle. A closed shell or a doublet on the cluster can't stand for the slab's spin."], "states": {"about": "All of these are r²SCAN+rVV10's, unless a key names another method. An atom's number is its place in the cell, and a bonded neighbour is any atom within about 1.3 times the sum of the covalent radii, which at a saddle can be a mere contact. Energies count from the surface before the step, with any arriving gas far away. An imaginary wavenumber is from DFT's curvature along a direction that the optimiser's model gave, so its size is roughly a lower limit. An atom's moment is that within its Voronoi cell. A slab's gap and edges are those of the whole thin slab at its k-points, surface states and underside included, so they aren't the material's own. Where a molecule has no bound empty level, its LUMO is a state of its box. The dipole is the whole cell's, and is positive where its positive end is on top. Bader's charges are from VASP's smooth valence density, in basins that critic2 found, and in tests lay up to 0.23 e from those of our DFT code (about 6% of Si's, and 10% of H's). ", "in_order": [{"state": "the surface before the step", "is": "a minimum", "lengths_Å": {"Si72–O70": 1.59}, "bonded_neighbours_Å": {"O70": "Si72 1.59, Si79 1.62", "Si72": "F94 1.56, F95 1.57, F97 1.58, O70 1.59"}, "bader_charges_e": {"O70": -1.62, "Si72": 3.28}, "gap_eV": {"r²SCAN+rVV10": 5.92, "HSE06-D3(BJ)": 7.06}, "band_edges_from_the_vacuum_eV": {"r²SCAN+rVV10": {"highest_filled": -8.3, "lowest_empty": -2.38}, "HSE06-D3(BJ)": {"highest_filled": -9.25, "lowest_empty": -2.19}}, "dipole_e_Å": -0.7, "angles_deg": {"Si72–O70–Si79": 143}}, {"state": "the arriving gas", "is": "a molecule of Cl₂", "lengths_Å": {"Cl99–Cl100": 1.99}, "bonded_neighbours_Å": {"Cl99": "Cl100 1.99", "Cl100": "Cl99 1.99"}, "bader_charges_e": {"Cl99": 0.0, "Cl100": 0.0}, "homo_lumo_gap_eV": {"r²SCAN+rVV10": 3.5, "HSE06-D3(BJ)": 4.8}}, {"state": "the adsorbed complex", "is": "a minimum off the path, the lowest that was found with the gas whole, which may lie at another site", "energy_eV": -0.38, "lengths_Å": {"Cl99–Cl100": 2.0, "Cl99–Si71": 2.48, "Cl99–O78": 2.58}, "bonded_neighbours_Å": {"Si71": "O65 1.68, O66 1.70, O90 1.70, O78 1.72, Cl99 2.48", "O78": "Si74 1.64, Si71 1.72", "Cl99": "Cl100 2.00, Si71 2.48", "Cl100": "Cl99 2.00"}, "bader_charges_e": {"Si71": 3.19, "O78": -1.59, "Cl99": -0.03, "Cl100": 0.04, "sum over the atoms from the gas": 0.01}, "gap_eV": {"r²SCAN+rVV10": 2.99, "HSE06-D3(BJ)": 4.44}, "dipole_e_Å": -0.42, "other_bonds_since_the_reactants": "Si71–Cl99 formed"}, {"state": "the path's start", "is": "a minimum", "energy_eV": -0.13, "lengths_Å": {"Si72–Cl99": 3.72, "O70–Cl100": 4.41, "Cl99–Cl100": 1.99, "Si72–O70": 1.6}}, {"state": "the saddle", "is": "a saddle", "lengths_Å": {"Si72–Cl99": 2.21, "O70–Cl100": 2.16, "Cl99–Cl100": 2.6, "Si72–O70": 1.78}, "angles_deg": {"Cl100–Cl99–Si72": 81, "O70–Si72–Cl99": 82, "Cl99–Cl100–O70": 67, "Si72–O70–Cl100": 106}, "imaginary_wavenumber_per_cm": 383, "bonded_neighbours_Å": {"O70": "Si79 1.68, Si72 1.78", "Si72": "F95 1.58, F94 1.62, F97 1.63, O70 1.78, Cl99 2.21", "Cl99": "Si72 2.21", "Cl100": "none"}, "bader_charges_e": {"O70": -1.34, "Si72": 3.24, "Cl99": -0.37, "Cl100": 0.12}, "moments_muB": {"cell": 2.0, "Cl100": 1.11, "Cl99": 0.47, "O70": 0.36}, "gap_eV": {"r²SCAN+rVV10": 1.31, "HSE06-D3(BJ)": 2.43}, "dipole_e_Å": -0.9}, {"state": "the path's end", "is": "a minimum", "energy_eV": 1.13, "lengths_Å": {"Si72–Cl99": 1.99, "O70–Cl100": 1.69, "Cl99–Cl100": 3.78, "Si72–O70": 4.19}, "bonded_neighbours_Å": {"O70": "Si79 1.67, Cl100 1.69", "Si72": "F95 1.56, F97 1.57, F94 1.57, Cl99 1.99", "Cl99": "Si72 1.99", "Cl100": "O70 1.69"}, "bader_charges_e": {"O70": -1.03, "Si72": 3.21, "Cl99": -0.72, "Cl100": 0.21}, "gap_eV": {"r²SCAN+rVV10": 3.98, "HSE06-D3(BJ)": 5.48}, "dipole_e_Å": -0.5}, {"state": "the surface after the step", "is": "a minimum", "lengths_Å": {"O70–Cl100": 1.69}, "bonded_neighbours_Å": {"O70": "Si79 1.66, Cl100 1.69", "Cl100": "O70 1.69"}, "bader_charges_e": {"O70": -1.04, "Cl100": 0.22}, "gap_eV": {"r²SCAN+rVV10": 4.04, "HSE06-D3(BJ)": 5.51}, "band_edges_from_the_vacuum_eV": {"r²SCAN+rVV10": {"highest_filled": -7.44, "lowest_empty": -3.41}, "HSE06-D3(BJ)": {"highest_filled": -8.28, "lowest_empty": -2.76}}, "dipole_e_Å": -0.52}, {"state": "the leaving gas", "is": "a molecule of SiClF₃", "lengths_Å": {"Si72–Cl99": 2.0}, "bonded_neighbours_Å": {"Si72": "F94 1.57, F97 1.57, F95 1.57, Cl99 2.00", "Cl99": "Si72 2.00"}, "bader_charges_e": {"Si72": 3.22, "Cl99": -0.74}, "homo_lumo_gap_eV": {"r²SCAN+rVV10": 8.68, "HSE06-D3(BJ)": 9.22}}]}, "structures": {"about": "Positions in Å of the reacting groups and the atoms that hold them, with the vacuum along +z. The minima and saddles are r²SCAN+rVV10's. The slab is periodic in its plane, so two bonded atoms may be printed a cell apart.", "the path's start": "O70 10.02 6.75 15.41; Si72 8.95 5.64 15.85; Si79 11.60 6.52 15.13; F94 7.48 6.16 15.67; F95 9.12 5.26 17.36; F97 9.28 4.35 15.00; Cl99 7.80 9.09 16.68; Cl100 8.94 10.58 17.32", "the saddle": "O70 9.92 7.11 15.18; Si72 8.42 6.22 15.56; Si79 11.50 6.55 15.12; F94 6.91 5.66 15.36; F95 8.57 6.17 17.14; F97 9.17 4.85 15.10; Cl99 7.52 8.23 15.34; Cl100 9.82 8.93 16.33", "the path's end": "O70 9.91 7.85 14.55; Si72 6.74 6.58 16.99; Si79 11.24 6.90 14.93; F94 5.84 5.40 17.52; F95 7.21 7.42 18.22; F97 8.01 5.92 16.32; Cl99 5.70 7.67 15.69; Cl100 9.34 8.66 15.93"}, "notes_on_the_results": {"doubts": ["Another proposed path, which might be lower, came to nothing in DFT. It reacted in another way first.", "The total spin changes between the path's start and the saddle. The crossing between the spin states wasn't calculated, and may lie higher or slow the step.", "The total spin changes between the saddle and the path's end. The crossing between the spin states wasn't calculated, and may lie higher or slow the step."]}, "run_times": ["search for the lowest product with the learned potential PET-MAD and D3(BJ), 3 runs (96 to 100 atoms): 401 to 661 s each on 16 vCPUs (AMD EPYC).", "relaxations with the learned potential PET-MAD and D3(BJ) (98 atoms): 510 s on 8 vCPUs (AMD EPYC).", "search for the step's paths with the learned potential PET-MAD and D3(BJ) (100 atoms): 5,621 s on 16 vCPUs (Intel Xeon).", "starts for a second search with the learned potential PET-MAD and D3(BJ) (100 atoms): 415 s on 8 vCPUs (AMD EPYC).", "searches for saddles and their ends with a learned potential, and not DFT (100 atoms): 165 s on one shared H100.", "first guesses at the step's saddles with the learned potential PET-MAD and D3(BJ) (100 atoms): 525 s on 16 vCPUs (AMD EPYC).", "relaxations with a learned potential, and not DFT (95 atoms): 44 s on one shared H100.", "checks of the proposed structures with the learned potential PET-MAD and D3(BJ) (100 atoms): 44 s on 8 vCPUs (AMD EPYC).", "single points of a molecule or a capped cluster in HSE06-D3(BJ), ωB97M-V, r²SCAN+rVV10, in a triple-zeta basis, in PySCF, 3 runs (18 to 20 atoms): 148 to 257 s each on 16 vCPUs (AMD EPYC, Intel Xeon).", "single points of a molecule or a capped cluster in HSE06-D3(BJ), ωB97M-V, r²SCAN+rVV10, in a triple-zeta basis, in PySCF, 3 runs (2 to 15 atoms): 11 to 100 s each on 8 vCPUs (Intel Xeon)."]}